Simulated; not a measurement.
{"formula": "CdGaON", "space_group": "Pca2_1", "property": "lattice thermal conductivity", "of": {"temperature_K": 600}, "method": {"name": "the phonons' Boltzmann equation with three-phonon, four-phonon and isotope scattering, and wave-like tunnelling between branches, on forces from r²SCAN", "program": "The DFT code, phono3py 4.13 and FourPhonon 1.3, with our own scripts for the force constants", "known_error": "In our test of r²SCAN near 300 K on 44 crystals that are bonded in three dimensions, it lay typically 13% above single crystals' measured values and 50% above polycrystals', and one in ten was off by a factor of 2."}, "notes": ["The crystal is taken as perfectly ordered, and any mixing of its elements on one kind of site, as in a solid solution, would usually lower the conductivity, and greatly if their masses differ widely.", "The conductivity is a mean over directions, for the perfect lattice as it is at 0 K, whether or not that survives to this temperature.", "The force constants were fitted to the forces in 86 randomly displaced supercells, with Born charges found by perturbation theory with r²SCAN.", "The strongest bonds set the cubic forces' share, which says little of a loosely held atom.", "The carriers' medians are weighted by the heat that each mode carries, and that of the free path needn't be the product of the other two. These medians follow whichever modes still carry the heat, so more scattering can raise them.", "Branches are counted from the lowest at each wavevector.", "The phonons' mesh has 441 wavevectors, and a listed mode's share of the heat is that of all its equivalent wavevectors together. The modes nearest Γ also stand for the longer waves that the mesh misses, so their shares, and those of the lowest frequencies, depend on the mesh.", "Tunnelling between branches is in the conductivity, and is left out of the shares of the heat and of the medians.", "Wavevectors q are in the reciprocal axes of the conventional cell.", "The remaining notes are on the crystal's structure and ground state.", "The gap of an oxide of Zn, Cd, In or tetravalent Sn in r²SCAN is often half the real one."], "values": {"conductivity_W_per_m_K": 6.3, "conductivity_by_axis_W_per_m_K": {"a": 5.9, "b": 5.6, "c": 7.4}, "isotopically_pure_conductivity_W_per_m_K": 6.4, "conductivity_in_100_nm_grains_W_per_m_K": 4.0, "conductivity_by_axis_within_one_100_nm_grain_W_per_m_K": {"a": 3.5, "b": 3.6, "c": 4.8}, "frequency_below_which_heat_is_carried_in_100_nm_grains_cm-1": {"50%": 81, "90%": 208}, "percent_of_heat_by_the_lowest_three_branches_in_100_nm_grains": 46, "lattice_thermal_diffusivity_mm2_per_s": 2.2, "isochoric_heat_capacity_MJ_per_m3_K": 2.87, "heat_carriers": {"median_free_path_nm": 49, "median_speed_km_per_s": 2.4, "median_lifetime_ps": 18, "percent_of_heat_capacity_that_carries_half_the_heat": 0.6}, "frequency_below_which_heat_is_carried_cm-1": {"50%": 54, "90%": 184}, "percent_of_heat_by_frequency_cm-1": {"0 to 50": 46, "50 to 100": 28, "100 to 150": 8, "150 to 200": 10, "200 to 250": 2, "250 to 300": 1, "over 300": 4}, "percent_of_heat_by_branch": {"1": 21, "2": 22, "3": 21, "4": 2, "5": 2, "6": 2, "7 to 48": 29}, "modes_that_carry_the_most_heat": [{"branch": 3, "at": "q = (1/7, 0, 0)", "equivalent_wavevectors": 2, "frequency_cm-1": 46, "speed_km_per_s": 5.0, "lifetime_ps": 48, "percent_of_heat": 3.7}, {"branch": 3, "at": "q = (0, 0, 1/9)", "equivalent_wavevectors": 2, "frequency_cm-1": 43, "speed_km_per_s": 5.6, "lifetime_ps": 45, "percent_of_heat": 3.5}, {"branch": 2, "at": "q = (1/7, 0, 0)", "equivalent_wavevectors": 2, "frequency_cm-1": 24, "speed_km_per_s": 2.8, "lifetime_ps": 120, "percent_of_heat": 2.9}, {"branch": 3, "at": "q = (0, 1/7, 1/9)", "equivalent_wavevectors": 4, "frequency_cm-1": 54, "speed_km_per_s": 5.3, "lifetime_ps": 23, "percent_of_heat": 2.8}, {"branch": 3, "at": "q = (0, 1/7, 0)", "equivalent_wavevectors": 2, "frequency_cm-1": 42, "speed_km_per_s": 5.9, "lifetime_ps": 32, "percent_of_heat": 2.7}, {"branch": 3, "at": "q = (1/7, 1/7, 0)", "equivalent_wavevectors": 4, "frequency_cm-1": 60, "speed_km_per_s": 5.0, "lifetime_ps": 18, "percent_of_heat": 2.2}, {"branch": 2, "at": "q = (0, 0, 1/9)", "equivalent_wavevectors": 2, "frequency_cm-1": 18, "speed_km_per_s": 2.6, "lifetime_ps": 140, "percent_of_heat": 2.2}, {"branch": 2, "at": "q = (1/7, 0, 1/9)", "equivalent_wavevectors": 4, "frequency_cm-1": 32, "speed_km_per_s": 2.9, "lifetime_ps": 49, "percent_of_heat": 2.0}], "heat_capacity_weighted_anharmonic_linewidth_percent_of_frequency": 2.2, "cubic_forces_at_classical_thermal_displacements_percent_of_harmonic": 25, "four_phonon_percent_of_heat_carrying_phonons_scattering": 15, "tunnelling_percent_of_conductivity": 4}, "structure": {"cell": {"a": 5.803, "b": 6.92, "c": 5.347}, "sites": [["Cd", "4a", 0.0711, 0.1448, 0], ["Ga", "4a", 0.0909, 0.6051, 0.0097], ["O", "4a", 0.0479, 0.1516, 0.4268], ["N", "4a", 0.1042, 0.5937, 0.3694]], "relaxed_in": "r²SCAN", "starting_structure": "a calculated one from the Open Quantum Materials Database"}, "ground_state": {"method": "r²SCAN", "program": "dft", "energy_above_hull_meV_per_atom": 51, "magnetic_order": "none"}, "notes_on_the_results": {"notes": ["The conductivity would be 18% higher without four-phonon scattering, and unchanged in the relaxation-time approximation.", "Our own correction for the longest sound waves, which phono3py's mesh samples poorly, gives 16% of the conductivity.", "The grains' walls are taken to scatter every phonon. The conductivity in grains includes 0.25 W/(m K) of tunnelling, which was calculated again with the walls' scattering added to the modes' widths. The values by axis within one grain include tunnelling.", "Tunnelling isn't calculated again for the mean values without four-phonon scattering and with one isotope of each element, but is held at 0.24 W/(m K).", "By the fitted force constants, the lowest optical mode at Γ is 73 cm⁻¹, moving the atoms mostly along b, with 72% of its kinetic energy on Cd and 18% on Ga; and the lowest mode of the waves that double the cell, at q = (0, 1/2, 0), is 52 cm⁻¹, moving the atoms mostly along a, with 44% of its kinetic energy on Ga and 42% on Cd. A mode can be low because its atoms are heavy, so these shares needn't show which atom is held most loosely.", "A separate calculation of its harmonic spectrum, by frozen waves, found no imaginary mode at its own wavevectors."]}, "run_times": {"this_property": ["Drawing of randomly displaced supercells: 2 s on 4 vCPUs (AMD EPYC).", "r²SCAN single point, 82 runs: from 8 s (48 atoms, 12 k-points) to 50 s (80 atoms, 18 k-points) on 16 vCPUs (AMD EPYC), summing to 20 min.", "r²SCAN single point, 8 runs (48 atoms, 2×2×2 k-mesh): 20 to 27 s each on 4 vCPUs (AMD EPYC), summing to 3.3 min.", "r²SCAN DFPT permittivity and Born charges with their ground state (16 atoms, 120 k-points, 1,188-point k-mesh for the density and further k-points of its own for the field's response): 6.1 min on 16 vCPUs (AMD EPYC).", "phono3py and FourPhonon, phonon Boltzmann transport with three-phonon scattering and randomly sampled four-phonon processes, after a fit of force constants to given forces (16 atoms, 441 three-phonon q-points): 4.0 min on 16 vCPUs (AMD EPYC).", "Together these used 8.3 vCPU-hours."]}}